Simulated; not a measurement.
{"film": "amorphous In–Ga–Zn oxide (In:Ga:Zn = 3:2:1)", "defect": "one H in an oxygen vacancy", "method": "Plane-wave PAW DFT in VASP 6.6.1, with the potentials In_d, Ga_d_GW, Zn, O and H, at 450 eV, in a periodic amorphous cell of about 72 metal atoms, made self-consistent at the one k-point (¼, ¼, ¼). Each run begins with a rough one in PBEsol, which in a charged cell gives a BRMIX warning, as it starts from neutral atoms. Every run is a single point at a structure that r²SCAN relaxed in our DFT code, in a cell that a learned potential had quenched. A defect's structure is a minimum from a search about one site. It needn't be the lowest there, nor its charge the stable one. The cell has one defect for about 100 O, and a uniform background cancels any charge. Its O are matched to the perfect film's by the least movement, which also names any vacant site, and a distance from the defect is from the nearest of that site and its H. r²SCAN and LAK are meta-GGAs, and HSE06 is a screened hybrid. A shift is a core electron's binding energy, as XPS sees it, less its element's mean in the perfect cell. An initial-state shift has no hole, and is that of the depth of r²SCAN's 1s level, for the metals too. A shift with the hole comes from the cost in total energy of taking an electron from one atom's O 1s, In 3d, Ga 2p or Zn 2p shell and out of the cell, while the valence electrons relax, without spin, and the atoms and the other core electrons are held. That cost less the 1s level's depth is set against its mean over eight O, or two atoms of that metal, drawn at random from the perfect cell, and the difference is added to the initial-state shift. A defect's cell is aligned with the perfect one on the levels of the half of the atoms that lie furthest from the defect. The atoms described are any hydroxyl's O, the nearest metal to any H on metal and, where electrons are trapped, the nearby metal or pair of metals whose spheres gain most s electrons in r²SCAN. Beside an H, those must also match the metals that hold the electrons in our DFT code. If that leaves no O or no metal, the most changed one is added, which is that within 4 Å whose 1s level the defect moves most, up or down. In, Ga and Zn count as bonded to O within 2.65, 2.35 and 2.5 Å, and to H within 2.45, 2.2 and 2.25, and H to O within 1.3.", "film's_making": "The film is modelled by 8 cubic, periodic and stoichiometric cells of 174 atoms, with no surface and no hydrogen of their own. A learned potential cooled each from a melt, at 10 K/ps from 1,900 to 700 K, at no pressure. r²SCAN relaxed the cells to zero pressure, though a cube keeps a shear stress of about 1 GPa, and aged them: it put a vacancy (neutral, and +2) or a proton at each O, or a hydride beside each metal atom, relaxed, undid that and relaxed again, and kept any form that was over 0.04 eV lower with no O–O or metal–metal bond. A wider search can still find lower ones. A sputtered or ALD film isn't made so, and its structure may differ.", "known_errors": "An initial-state shift can have the wrong sign beside a defect: in our first 450 or so defects, r²SCAN's hole added 0.4 to 1.0 eV at a hydroxyl, and took 0.3 to 1.0 eV from a metal with trapped electrons, 0.2 ± 0.1 from a hydride's metal and 0.1 ± 0.2 from an O beside a vacancy. Beside a charged defect that was alone, with no free carriers, the shifts would be roughly 0.2 eV higher for each positive charge and lower for each negative one, which can be 100% of them, and that isn't added. The few drawn atoms leave the zero of the shifts with a hole unsure by about 0.04 eV, or 8% of a shift of 0.5 eV. In five defects' cells, a cutoff of 600 eV or four k-points moved r²SCAN's shifts by at most 0.01 eV, or 2% of their mean size. Between gases, such shifts were within about 5% of those of PySCF with all electrons, though each metal had only two or three gases. No larger cell was tried, and no second code has repeated a film.", "lab_check": "Against hydroxyls' measured O 1s shifts in eight crystalline hydroxides and oxyhydroxides, r²SCAN's were 14% (0.16 eV) off on average, mostly too small, which passes our bar of 25%. LAK's and HSE06's were 12% off. In amorphous InGaZnO₄, ZnGa₂O₄ and ZnAl₂O₄, seven separations of O 1s from a metal's line, less the same in that metal's own oxide, were 92% (0.23 eV) off in r²SCAN, which misses that bar, though the sources themselves scatter by 0.1 to 0.3 eV. The shifts of metal–metal bonds in GaSe and InSe had the right sign and were 33% too small, but are too few for a test. No shift at a vacancy or a hydride was checked.", "series": "XPS shifts: single H atoms in oxygen vacancies in amorphous In–Ga–Zn oxide (In:Ga:Zn = 3:2:1)", "cell": {"name": "cell 7, site 80, from a later search", "atoms_with_no_defect": "In36 Ga24 Zn12 O102", "side_Å": 13.07, "film's_density_g/cm³": 6.15}, "charge": "−1", "hydrogen_is": "H on metal", "metals_about_the_vacant_site_in_the_perfect_film": "In2Ga2", "atoms_within_4_Å_of_the_defect_or_described_below,_by_their_numbers_in_this_cell,_xyz_in_Å": "the vacant site: 1.46 -0.09 1.28; H 173: 0.00 0.00 0.00; Ga 46: 2.50 -0.91 2.10; In 15: -1.02 -0.43 1.28; Ga 54: 1.92 1.39 2.05; O 126: 1.51 0.63 -1.27; Ga 42: 0.02 0.31 -2.29; O 84: 2.75 -2.18 0.69; O 120: 1.42 -1.72 3.37; O 164: -2.17 1.57 0.41; O 163: -0.49 -1.45 -2.25; O 170: 0.68 2.60 1.29; O 168: -1.62 1.21 -1.96; O 90: -0.69 -2.54 1.06; O 143: 3.20 2.15 0.81; In 5: 2.64 -1.09 -1.22; O 144: -2.81 -1.21 -0.03; O 98: 2.16 1.38 3.95; O 136: -1.04 0.23 3.22; O 85: 4.36 -0.77 2.41; Ga 55: -3.05 0.37 -0.94; In 6: -1.52 -2.80 -0.94; Ga 49: -1.48 2.91 -0.75; In 29: 1.83 2.78 -0.70; O 108: 4.55 -0.37 -0.55; Ga 57: 4.66 1.34 0.15; In 4: 1.35 -0.44 4.97; O 119: 0.06 3.48 -1.59", "about_this_form": ["Its H is bonded as at charge +1, and metals nearby trap the two further electrons. Except in Ga-rich films with no In, such forms nearly always lie over their site's form at +1 in HSE06, even with the Fermi level at the conduction edge.", "The film doesn't go back once this defect is undone, so its changes include a lasting rearrangement."], "atoms": [{"line": "O 1s of atom 126", "is": "the most changed O within 4 Å", "neighbours_(and_how_many_O_each_metal_has)": "Ga at 1.83 Å (4 O), In at 2.06 Å (5 O), In at 2.25 Å (6 O); H at 2.07 Å", "from_the_defect_Å": 2.07, "in_the_perfect_film": "Ga at 1.86 Å (5 O), In at 2.10 Å (6 O), In at 2.12 Å (6 O)", "moved_from_there_Å": 0.35, "initial-state_shift_in_r²SCAN_eV": 0.08, "of_which_the_change_from_the_perfect_film_eV": 0.62, "shift_with_the_hole_eV": {"r²SCAN": 0.05, "LAK": 0.03, "HSE06": 0.06}}, {"line": "In 3d of atom 15", "is": "the nearest metal to an H on metal", "neighbours": "O at 2.05, 2.15, 2.35 and 2.47 Å; H at 1.69 Å; nearest metal Ga at 3.12 Å", "from_the_defect_Å": 1.69, "in_the_perfect_film": "O at 2.10, 2.11, 2.24, 2.25, 2.29 and 2.52 Å; nearest metal In at 3.15 Å", "moved_from_there_Å": 0.28, "initial-state_shift_in_r²SCAN_eV": 0.1, "of_which_the_change_from_the_perfect_film_eV": -0.03, "shift_with_the_hole_eV": {"r²SCAN": -0.09, "LAK": -0.09, "HSE06": -0.11}}, {"line": "Ga 2p of atom 54", "is": "a metal with a share of the trapped electrons", "neighbours": "O at 1.88, 1.91 and 1.94 Å; nearest metal Ga at 2.38 Å", "from_the_defect_Å": 1.73, "in_the_perfect_film": "O at 1.82, 1.86, 1.88 and 1.88 Å; nearest metal Ga at 2.93 Å", "moved_from_there_Å": 0.21, "s_electrons_gained_in_r²SCAN": 0.1, "initial-state_shift_in_r²SCAN_eV": 0.14, "of_which_the_change_from_the_perfect_film_eV": -0.11, "shift_with_the_hole_eV": {"r²SCAN": -0.31, "LAK": -0.36, "HSE06": -0.37}}, {"line": "Ga 2p of atom 46", "is": "a metal with a share of the trapped electrons", "neighbours": "O at 1.85, 1.90 and 1.91 Å; nearest metal Ga at 2.38 Å", "from_the_defect_Å": 1.56, "in_the_perfect_film": "O at 1.79, 1.83, 1.89 and 1.90 Å; nearest metal Ga at 2.93 Å", "moved_from_there_Å": 0.39, "s_electrons_gained_in_r²SCAN": 0.09, "initial-state_shift_in_r²SCAN_eV": -0.1, "of_which_the_change_from_the_perfect_film_eV": -0.21, "shift_with_the_hole_eV": {"r²SCAN": -0.57, "LAK": -0.63, "HSE06": -0.65}}], "other_atoms_within_4_Å": {"columns": "the atom (and its neighbours), its distance from the defect in Å, its initial-state shift in r²SCAN, and the change in that from the perfect film, in eV", "rows": ["Ga 42 (4 O, was 5 O) 2.31 0.34 0.43", "O 84 (In2Ga2) 2.53 0.52 0.16", "O 120 (InGa2) 2.65 -0.18 -0.14", "O 164 (In2Ga2) 2.72 0.18 -0.17", "O 163 (InGa2, was In3Ga) 2.72 0.03 0.23", "O 170 (InGa2) 2.79 0.07 -0.07", "O 168 (InGa3) 2.81 0.53 0.00", "O 90 (In2Ga) 2.84 -0.60 0.32", "O 143 (InGa2) 2.87 0.15 -0.11", "In 5 (5 O, was 6 O) 2.94 0.50 0.43", "O 144 (In2GaZn) 3.06 0.35 0.35", "O 98 (In2Ga) 3.12 -0.10 -0.13", "O 136 (In3) 3.18 0.06 0.27", "O 85 (InGaZn) 3.19 -0.51 -0.30", "Ga 55 (5 O) 3.21 0.13 0.03", "In 6 (6 O) 3.33 -0.37 0.45", "Ga 49 (5 O) 3.35 0.28 -0.20", "In 29 (6 O) 3.40 -0.35 0.02", "O 108 (In2GaZn) 3.60 0.67 0.21", "Ga 57 (4 O) 3.69 0.28 0.06", "In 4 (6 O) 3.71 0.46 0.06", "O 119 (In2Ga, was In3Ga) 3.83 -0.17 -0.32"]}, "initial-state_shifts_in_r²SCAN_of_the_cell's_101_O": {"mean_change_from_the_perfect_film_of_the_15_within_4_Å_eV": 0.06, "greatest_eV": {"here": 0.71, "at_the_same_sites_in_the_perfect_film": 0.68}, "number_over_+0.8_eV": {"here": 0, "at_the_same_sites_in_the_perfect_film": 0}}, "rough_addition_to_the_shifts_beside_the_defect_if_it_were_alone,_with_no_background_or_free_carriers,_as_a_point_charge_in_the_film's_calculated_static_permittivity_eV": -0.18, "mean_seconds_for_one_hole_on_16_vCPUs,_with_the_last_two_starting_from_r²SCAN's_orbitals": {"the start in PBEsol": 294, "r²SCAN": 474, "LAK": 627, "HSE06": 3162}, "run_times": ["r²SCAN ground state, with core levels and field gradients, in VASP, 2 runs (174 atoms): 505 to 1,096 s each on 16 vCPUs (AMD EPYC, Intel Xeon).", "single points with a core hole in r²SCAN, then LAK, then HSE06, in VASP, 4 runs (174 atoms): 3,491 to 5,275 s each on 16 vCPUs (AMD EPYC, Intel Xeon).", "LAK ground state, with core levels and field gradients, in VASP (174 atoms): 1,113 s on 16 vCPUs (AMD EPYC).", "HSE06 ground state, with core levels and field gradients, in VASP (174 atoms): 2,960 s on 16 vCPUs (AMD EPYC)."]}